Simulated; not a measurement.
{"property": "migration barrier, by several methods", "host": "Al2O3", "host_structure": "corundum", "defect": "interstitial In", "charge": 1, "unpaired_electrons": 0, "definition": "The highest point of the lowest path that was found on which the guest can travel without end in at least one direction, counted from the defect's lowest form (a form is a relaxed local minimum), at a fixed charge and spin. As for diffusion in equilibrium, the path needn't pass through that form, though a guest that starts there has to get out of it first. The guest may take a host atom's site while that atom stays beside it (within 3.3 Å for the lowest form, unless the path has a lower one, and about 4.7 Å on the way, or 0.3 Å more in the larger cell). It leaves out the energy to form the defect, and any trapping at others. That path is r²SCAN's, for travel along [0 0 1]. A rough first look in r²SCAN tried the charges +3 and +1. This one was taken as the lowest of those over part of the gap. It needn't be the stable one at a given Fermi level.", "in_every_method": "The structures are r²SCAN's, in fixed supercells on the host's r²SCAN lattice, and the other methods' values are at those. A method shares the doubts of those that it builds on. There is no zero-point, thermal or spin–orbit term, and the two functionals have no added dispersion term. The values are for supercells with no spin polarisation, and a state with opposite moments on two parts of the defect can be lower. A charged cell has a uniform background, and no correction, which would nearly cancel in a barrier.", "check_against_measurements": "The only measured barriers of interstitials in oxides were of H, Li and He in TiO₂, SnO₂ and In₂O₃. The methods agreed far better with each other than with those. The search can miss a lower form or path, which no later method would mend, and a measured barrier can include trapping or be along a harder direction.", "methods": [{"method": "r²SCAN", "program": "dft", "how": "Plane-wave PAW DFT, on the host's r²SCAN lattice, with the supercell fixed and all atoms free. Forms were relaxed from many starts and joined by climbing-image elastic bands, in r²SCAN at 420 eV, in 80 sites with one mean-value k-point. The search then went on from its low forms and hops in 270 sites with the Γ point. In all it took 210 relaxations and 194 bands in r²SCAN. r²SCAN's barrier is from single points on the deciding structures, at 520 eV with one mean-value k-point. Those runs were made earlier, and aren't among the times below.", "known_error": "It missed 5 measured barriers in oxides by 0.42 eV on average (at worst 1.16 too low).", "barrier_eV": 1.58}, {"method": "HSE06", "program": "dft", "how": "r²SCAN's value, plus the change from r²SCAN to HSE06 in self-consistent single points, in 80 sites at 520 eV with one mean-value k-point.", "known_error": "It missed 5 measured barriers in oxides by 0.44 eV on average (at worst 1.17 too low).", "barrier_eV": 1.53}, {"method": "RPA+ on r²SCAN's orbitals", "program": "dft", "how": "r²SCAN's value, plus the change from r²SCAN to exact exchange with random-phase correlation and a local short-range correction, evaluated once on r²SCAN's orbitals. That is for the whole cell of 80 sites at 500 eV, without the cores' correlation, at the one k-point (½, ½, 0).", "known_error": "It missed 5 measured barriers in oxides by 0.47 eV on average (at worst 1.16 too low). Another k-point moved its change by up to 0.24 eV in a test with a small gap, and by 0.03 or less in four others.", "barrier_eV": 1.67, "each_run_with_its_scf": ["5.2 minutes on 32 vCPUs, with 14 GiB", "6.6 minutes on 32 vCPUs, with 14 GiB"]}, {"method": "RPA+ on HSE06's orbitals", "program": "dft", "how": "HSE06's value, plus the change from HSE06 to exact exchange with random-phase correlation and a local short-range correction, evaluated once on HSE06's orbitals. That is for the whole cell of 80 sites at 500 eV, without the cores' correlation, at the one k-point (½, ½, 0).", "known_error": "It missed 5 measured barriers in oxides by 0.47 eV on average (at worst 1.16 too low). Other k-points moved its change by up to 0.05 eV in five hops in Si and Ge.", "barrier_eV": 1.65, "each_run_with_its_scf": ["6.4 minutes on 32 vCPUs, with 20 GiB", "7.3 minutes on 32 vCPUs, with 20 GiB"]}, {"method": "CCSD(T) embedded in RPA+", "program": "dft", "how": "The value in RPA+ on HSE06's orbitals, plus the change when coupled cluster with singles, doubles and perturbative triples replaces it for a region around the defect, in the same cell and at the same k-point. It keeps about 8 to 11 virtual natural orbitals for each occupied one, with an MP2 correction for more. The rest of the crystal stays in RPA+.", "known_error": "It missed 5 measured barriers in oxides by 0.46 eV on average (at worst 1.13 too low). A larger region or more virtual orbitals moved it by up to 0.03 eV in five simple closed-shell hops.", "why_null": "It wasn't run, since a region of whole shells, with all the nearest neighbours of the atoms that change, would have over about 48 occupied orbitals, the limit that was set for these machines' memory.", "barrier_eV": null}], "structures": {"about": "r²SCAN's places in the smaller cell, in Å, of the atoms near the change, at the minimum and then at the saddle, where like atoms are paired by nearness. The saddle needn't lie beside the minimum, so the arrows needn't show a single hop, and an atom's periodic image may be nearer to the guest than the place that is shown.", "unit_cell_ang": [[4.759, 0.0, 0.0], [-2.379, 4.121, 0.0], [0.0, 0.0, 12.995]], "supercell_ang": [[4.759, 8.242, 0.0], [-4.759, 8.242, 0.0], [0.0, -5.495, 8.663]], "atoms": ["In 0.00 0.00 0.00 → 0.45 0.47 -0.56", "Al -0.01 -2.86 -0.81 → -0.59 -1.26 0.30", "O 1.03 -1.98 0.34 → 1.00 -1.96 0.35", "O -2.11 -0.22 0.28 → -2.04 -0.30 0.30", "O -1.53 -2.80 0.25 → -1.59 -2.77 0.31", "O -0.76 -1.60 -1.96 → -0.86 -1.44 -1.87", "O -0.81 -4.16 -1.89 → -0.93 -4.23 -1.86", "O 1.52 -2.93 -1.91 → 1.61 -2.98 -1.92", "O 0.96 1.85 0.28 → 1.06 2.03 0.38", "O 0.70 -4.31 0.23 → 0.80 -4.49 0.31", "O -0.80 -1.58 2.51 → -0.76 -1.52 2.25", "O 1.56 -0.16 -2.02 → 1.62 -0.18 -2.12", "O -0.74 1.25 -1.98 → -0.69 1.41 -2.06", "Al -0.01 -2.87 1.52 → 0.14 -3.20 1.30", "Al -0.03 -2.84 -3.12 → -0.06 -2.85 -2.71", "Al -2.47 -1.42 1.62 → -2.63 -1.44 1.66", "Al -2.47 -1.43 -1.08 → -2.59 -1.45 -1.18", "Al 0.00 2.66 -1.08 → 0.01 2.94 -1.08", "Al 0.02 -0.09 -3.09 → -0.01 -0.11 -3.20", "O 3.06 -0.23 0.27 → 2.99 -0.21 0.25", "Al 0.00 -5.67 -1.05 → 0.01 -5.61 -1.04", "Al 2.41 1.31 1.12 → 2.45 1.34 1.23", "Al 2.42 -1.43 -1.08 → 2.40 -1.55 -1.10", "Al 2.45 -4.26 -0.55 → 2.37 -4.23 -0.59", "Al -2.48 -4.27 -0.53 → -2.35 -4.23 -0.55", "O -0.94 1.30 2.43 → -0.92 1.27 2.36", "O 1.64 0.01 2.43 → 1.62 0.02 2.41", "O 1.68 2.81 -1.92 → 1.65 2.79 -1.93", "O -1.45 2.63 0.28 → -1.40 2.66 0.23", "Al -2.44 1.32 1.13 → -2.38 1.30 1.09", "Al 2.39 1.27 -2.73 → 2.42 1.30 -2.80", "Al 0.03 2.72 1.62 → 0.02 2.71 1.67", "Al -0.02 -0.07 3.27 → -0.03 -0.09 3.23", "Al 2.38 -1.52 1.60 → 2.35 -1.51 1.61", "O -1.42 -5.54 0.27 → -1.37 -5.56 0.33", "O -3.09 -2.96 -1.90 → -3.15 -2.96 -1.96", "O 1.64 -5.47 -1.88 → 1.64 -5.47 -1.90"]}, "run_times": ["r²SCAN single point, in the DFT code, 2 runs (81 atoms): 7 s each on 16 vCPUs (AMD EPYC).", "HSE06 single point, in the DFT code, 2 runs (81 atoms): 22 to 25 s each on 16 vCPUs (AMD EPYC).", "RPA+ single point on r²SCAN's orbitals, in the DFT code, 2 runs (81 atoms): 311 to 397 s each on 32 vCPUs (AMD EPYC).", "RPA+ single point on HSE06's orbitals, in the DFT code, 2 runs (81 atoms): 385 to 443 s each on 32 vCPUs (AMD EPYC)."]}